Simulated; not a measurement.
{"formula": "Zn2Ga8Al3", "space_group": "Cmmm", "property": "electric field gradients and quadrupole couplings", "method": {"name": "r²SCAN", "program": "dft", "known_error": "In our tests on 74 crystals, 83 quadrupole couplings of various elements lay typically 10% from the measured ones, and within 25% four times in five, though small ones can be far off."}, "notes": ["The gradients are for atoms at rest. Vzz is the tensor's principal value of largest size. A coupling is the size of eQVzz/h, for the isotope's tabulated quadrupole moment Q (Stone, IAEA, INDC(NDS)-0833, 2021). A site's number counts its element's sites in the structure's order."], "caution": "Some of these results are doubtful; see the notes after them.", "structure": {"cell": {"a": 8.333, "b": 13.962, "c": 4.034}, "sites": [["Zn", "4i", 0, 0.2639, 0], ["Ga", "4j", 0, 0.1435, 0.5], ["Ga", "4j", 0, 0.391, 0.5], ["Ga", "8p", 0.2444, 0.1364, 0], ["Al", "2a", 0, 0, 0], ["Al", "4h", 0.2351, 0, 0.5]], "relaxed_in": "r²SCAN", "starting_structure": "a calculated one from the Alexandria database"}, "values": {"sites": {"Zn": {"Vzz_1e21_V_per_m2": 0.92, "asymmetry": 0.46, "isotope": "67Zn", "quadrupole_coupling_size_MHz": 2.7, "highest_NQR_line_MHz": 0.78}, "Ga1": {"Vzz_1e21_V_per_m2": 3.08, "asymmetry": 0.44, "isotope": "69Ga", "quadrupole_coupling_size_MHz": 12.7, "highest_NQR_line_MHz": 6.57}, "Ga2": {"Vzz_1e21_V_per_m2": -2.89, "asymmetry": 0.72, "isotope": "69Ga", "quadrupole_coupling_size_MHz": 12.0, "highest_NQR_line_MHz": 6.48}, "Ga3": {"Vzz_1e21_V_per_m2": -3.31, "asymmetry": 0.17, "isotope": "69Ga", "quadrupole_coupling_size_MHz": 13.7, "highest_NQR_line_MHz": 6.88}, "Al1": {"Vzz_1e21_V_per_m2": 0.68, "asymmetry": 0.04, "Vzz_axis": "along b", "isotope": "27Al", "quadrupole_coupling_size_MHz": 2.4, "highest_NQR_line_MHz": 0.72}, "Al2": {"Vzz_1e21_V_per_m2": -0.38, "asymmetry": 0.06, "Vzz_axis": "along a", "isotope": "27Al", "quadrupole_coupling_size_MHz": 1.33, "highest_NQR_line_MHz": 0.4}}}, "ground_state": {"method": "r²SCAN", "program": "dft", "energy_above_hull_meV_per_atom": 86, "magnetic_order": "none"}, "notes_on_the_results": {"notes": ["At Al1, a coarser mesh of k-points changes the gradient by 13%.", "At Al2, a coarser mesh of k-points changes the gradient by 21%.", "By Löwdin's projections, Al1's p orbital along the axis of Vzz holds 0.58 electrons, and the two across it 0.63 each on average; Al2's p orbital along the axis of Vzz holds 0.69 electrons, and the two across it 0.65 each on average. These counts move charge from anions to cations, so they compare only between sites with like neighbours, and to about 0.03 electron. In our tests an imbalance of under 0.2 electron followed the gradient poorly.", "At Zn, Ga1, Ga2 and Ga3, a coarser mesh of k-points may change the gradient by up to a quarter, or by 0.04 × 10²¹ V/m² where it is small.", "The remaining notes are on the crystal's structure and ground state.", "The crystal's relaxation began in space group C2/m with 13 atoms in the primitive cell, and ended within 0.03 Å of the higher symmetry of space group Cmmm."]}, "run_times": {"this_property": ["r²SCAN single point with electric field gradients, 2 runs (13 atoms): 15 s (360 k-points) and 30 s (768 k-points) on 16 vCPUs (Intel Xeon).", "r²SCAN single point (13 atoms, 432 k-points): 18 s on 16 vCPUs (Intel Xeon).", "Together these used 17 vCPU-minutes."]}}